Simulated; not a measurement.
{"formula": "Sc2ZrRu2", "space_group": "Cmmm", "property": "plasma frequency and Fermi velocity", "method": {"name": "r²SCAN", "program": "The DFT code and BoltzTraP2 26.3.1", "known_error": "In our tests on 28 metals, its plasma frequencies missed the measured ones by 13% in the median and were mostly too high, most of all in the magnets Fe and FeSn, at 1.7 and 2.6 times the measured."}, "notes": ["BoltzTraP2 interpolated the bands from 371 irreducible k-points. The sums over the Fermi surface are at 300 K, without spin–orbit coupling. The plasma frequency is Drude's, unscreened. All electrons are taken to have one mean free path λ, which isn't calculated. Correlations that make electrons heavier are left out."], "structure": {"cell": {"a": 3.204, "b": 19.38, "c": 3.179}, "sites": [["Sc", "4i", 0, 0.1666, 0], ["Zr", "2a", 0, 0, 0], ["Ru", "4j", 0, 0.414, 0.5]], "relaxed_in": "r²SCAN", "starting_structure": "a calculated one from the Alexandria database"}, "values": {"plasma_frequency_eV": 4.11, "rms_fermi_velocity_1e5_m_per_s": 5.32, "resistivity_times_mean_free_path_1e-16_ohm_m2": 16.6, "lowest_plasma_frequency_eV": 3.72, "highest_plasma_frequency_eV": 4.6, "resistivity_times_mean_free_path_along_best_axis_1e-16_ohm_m2": 12.9, "resistivity_times_mean_free_path_along_worst_axis_1e-16_ohm_m2": 20.2}, "ground_state": {"method": "r²SCAN", "program": "dft", "energy_above_hull_meV_per_atom": 76, "magnetic_order": "none"}, "notes_on_the_results": {"notes": ["The plasma frequency is 4.60 eV along b, 3.94 along a and 3.72 along c, with a root mean square of 4.11. On their own k-mesh, these sums have 0.45 states per eV and atom at the Fermi level.", "The resistivity times λ is 12.9 × 10⁻¹⁶ Ω m² along b, 18.7 along a and 20.2 along c, with a harmonic mean of 16.6."]}, "run_times": {"this_property": ["r²SCAN single point with band energies, 3 runs (5 atoms, 528 k-points): from 16 s (bands at 144 k-points) to 33 s (bands at 371 k-points) on 4 vCPUs (Intel Xeon), summing to 72 s.", "BoltzTraP2, band interpolation and Boltzmann transport, 2 runs (5 atoms, 4 bands): 6 s (144 irreducible k-points) and 6 s (371 irreducible k-points) on 4 vCPUs (AMD EPYC).", "Together these used 5.6 vCPU-minutes."]}}